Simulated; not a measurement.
{"formula": "K2AcIrO6", "space_group": "C2/m", "property": "altermagnetism and spin splitting", "method": {"name": "r²SCAN", "program": "dft", "known_error": "Its classing of a given order agreed with a second analysis for all 137 antiferromagnets in our tests, so it is as sure as the calculated order and structure."}, "notes": ["These values belong to the calculated collinear order, which may well not be the real one, and another order would have others.", "The values leave out spin–orbit coupling.", "The remaining notes are on the crystal's structure and ground state.", "Without a U, r²SCAN can turn an insulating oxide or halide with moments into a metal.", "The magnetic orders were compared without spin–orbit coupling, which is strong on Ir, and can change which is lowest.", "r²SCAN can give a metal moments that are too large, or that the real one lacks, and can choose the wrong order."], "structure": {"cell": {"a": 10.566, "b": 6.1, "c": 6.135, "beta": 125.25}, "sites": [["K", "4i", 0.2484, 0, 0.7464], ["Ac", "2a", 0, 0, 0], ["Ir", "2d", 0, 0.5, 0.5], ["O", "4i", 0.2825, 0, 0.2466], ["O", "8j", 0.0187, 0.2808, 0.3018]], "relaxed_in": "r²SCAN", "starting_structure": "a calculated one from the Alexandria database"}, "values": {"is_altermagnet": false, "largest_spin_moment_within_a_sphere_μB": 0.71}, "ground_state": {"method": "r²SCAN", "program": "dft", "energy_above_hull_meV_per_atom": 54, "magnetic_order": "antiferromagnetic"}, "notes_on_the_results": {"notes": ["In the calculated order, spins are parallel out to 6.10 Å, and opposed in all of the Ir–Ir pairs at 6.12 Å and in all at 6.13 Å. The real crystal's pattern can be another.", "It isn't an altermagnet, since a translation takes one spin's atoms to the other's, which makes the two spins' bands the same at every k-point. None of the orders that were searched is one."]}}